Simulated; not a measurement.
{"formula": "LiSrPuBr6", "space_group": "P-31c", "property": "orbital make-up of the electronic states", "method": {"name": "r²SCAN+U (U = 1 eV on Pu), with Löwdin's projections of the states", "program": "dft", "known_error": "We haven't tested it with a U on an f shell, and without a U another choice of orbitals often changes a share by 10 to 60% of itself, and typically moves a centre by 0.1 eV, or by 0.3 for an early metal's d and 0.7 for a metal's p."}, "notes": ["The DFT code projects the states on free atoms' orbitals, made orthogonal by Löwdin's method, and our own script averages over energy, so counts and shares are approximate.", "A shell's centre is the mean energy of the middle 80% of its filled states, over all its element's atoms, and its marks are the means around their 10% and 90% points. Its count includes its share of the bonds, so a formally empty shell has one too.", "Energies are from the valence-band top, and states are counted down to −12 eV, or −17 for Pu 6d and Br 4p. A shell may have gaps between its marks, so its centre is a mean and needn't be a level. Weight in a distant band can pull a mark far out, and the centre too.", "The U lowers the filled states of the shell that it acts on and raises the empty ones, so these figures depend on its size.", "In reality the 5f states of Pu are much changed by spin–orbit coupling and by correlation, which are left out, so their figures are only a rough guide.", "The shares of the highest filled and the lowest empty state are means over any states that are degenerate with them. Those within 0.3 eV can differ, since a flatter band nearby can outweigh that state.", "The rest of the states lies in shells that aren't named, such as most elements' outer s, or in no orbital, as between the atoms. Most metals' empty p shells aren't projected on, so their neighbours' counts and shares take in part of that weight.", "The empty d shell of Sr is projected on for the shares, and not for the counts.", "The d shells of Sr and Pu are wide enough to take in part of the neighbours' states, so their weight in the filled states can be too high.", "These states are calculated without spin–orbit coupling, which would split Br 4p.", "The remaining notes are on the crystal's structure and ground state.", "With spin–orbit coupling a gap in r²SCAN+U is usually too narrow, so it needn't be nearer the real one than the gap without.", "r²SCAN+U can choose the wrong magnetic order, or give one to a crystal that really has none."], "caution": "The crystal's structure or ground state is in some doubt; see the notes after the results.", "values": {"filled_shells": {"Pu 6d": {"electrons_per_atom": 1.8, "centre_eV": null, "lower_mark_eV": null, "upper_mark_eV": -1.7}, "Pu 5f": {"electrons_per_atom": 5.2, "centre_eV": -0.56, "lower_mark_eV": -1.9, "upper_mark_eV": 0.0}, "Br 4p": {"electrons_per_atom": 5.5, "centre_eV": -1.99, "lower_mark_eV": -3.0, "upper_mark_eV": -1.1}}, "shares_within_0.3_eV_of_the_valence_band_top_percent": {"Pu 5f": 88, "Br 4p": 11, "the rest": 1}, "shares_within_0.3_eV_of_the_conduction_band_bottom_percent": {"Pu 5f": 92, "Br 4p": 6, "the rest": 1}, "shares_of_the_highest_filled_state_percent": {"Pu 5f": 95, "Br 4p": 4, "the rest": 1}, "shares_of_the_lowest_empty_state_percent": {"Pu 5f": 93, "Br 4p": 5, "Sr 4d": 1, "the rest": 1}, "other_spins_edge_below_the_valence_band_top_eV": 0.95, "other_spins_edge_above_the_conduction_band_bottom_eV": 1.69, "top_and_bottom_have_opposite_spins": false}, "structure": {"cell": {"a": 7.191, "c": 13.352}, "sites": [["Li", "2c", "1/3", "2/3", 0.25], ["Sr", "2b", 0, 0, 0], ["Pu", "2d", "2/3", "1/3", 0.25], ["Br", "12i", 0.0126, 0.3577, 0.1304]], "relaxed_in": "r²SCAN+U (U = 1 eV on Pu)", "starting_structure": "a calculated one from the Alexandria database"}, "ground_state": {"method": "r²SCAN+U", "program": "dft", "energy_above_hull_meV_per_atom": 19, "magnetic_order": "ferromagnetic", "kind_of_order_is_decided_in_this_method": false}, "notes_on_the_results": {"notes": ["Part of Pu 6d lies far down, among the s bands, which pull its lower mark down to −14.1 eV, and can pull its centre too, which comes out at −4.71 eV, so neither is given as a value.", "The remaining notes are on the crystal's structure and ground state.", "The ground state's moments on plutonium are the spins alone, without the orbital moments that spin–orbit coupling brings. The real moments on plutonium, and their order, may be quite different, or they may vanish.", "The magnetic order is undecided, since the lowest states are too close to rank with confidence. The spins lie 7.2 Å or more apart and hardly couple, so they would be paramagnetic at all but the lowest temperatures.", "An order of the f orbitals strains the crystal by up to 0.4%, which is averaged out in the structure that is given.", "The electrons with a U may settle in several states, and this is the lowest that a search found in this cell."]}, "run_times": {"this_property": ["r²SCAN+U single point with density of states, 2 runs (18 atoms, 48 k-points, 405-point k-mesh for the density of states, spin-polarised): 2.4 to 2.5 min each on 16 vCPUs (Intel Xeon).", "Of these, the runs added for the analysis of the shells (methods run: r²SCAN+U) used 40 vCPU-minutes.", "Of these, the runs added for the analysis of the band edges (methods run: r²SCAN+U) used 39 vCPU-minutes.", "A calculation may also rest on runs that weren't added for it."]}}